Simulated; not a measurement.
{"material": "amorphous SiO₂/largely crystalline HfO₂ with an oxide layer of Ag, at 10.9×10¹⁴ cations/cm²", "family": "thinner and thicker dipole layers between amorphous silica and largely crystalline hafnia", "design": {"dopant": "Ag", "codopant": null, "share": 50, "cations": 12}, "added_cations_1e14_per_cm2": {"Ag": 10.88}, "method": "Learned potentials made this structure. NEP89 quenched the two films, and PET-MAD relaxed them, and then, with every mass set to 25 u, melted the middle of the stack at 5000 K, held it at 3200 K for 4.5 ps, cooled it to 1400 K in 9 ps and then to 100 K, and relaxed it. r²SCAN at 500 eV (PAW, Γ point, dipole correction) then relaxed it for up to 12 steps, towards 0.12 eV/Å. Atoms tagged 0 stayed where the potentials put them, and those tagged 2 moved as one body. The undoped stacks' and crystalline oxides' values were calculated beforehand in the DFT code, with the same PAW files. A threshold shift is the vacuum step of a blank, which is the same stack with a layer of HfO₂, less this stack's. The blank's layer has as many cations as this one. What HSE06 adds to the blank is taken from a blank with eight. No cell was tested for whether bonds still join the silica to the hafnia.", "check_against_measurements": "At this dose the method failed its check. With La, Al and Y, mean shifts from the blank were 0.37 V off, where predicting no shift gives 0.29, though the three came out in the measured order. From the stack with no layer, which wasn't the check's zero, they were 0.20 V off. The measured values were interpolated or scaled from other doses, and the other elements and quantities are unchecked at this one. No measured shift was compared for Ag.", "limits": "There is no silicon channel, gate metal or fixed charge, and the layer was put at the interface by hand. The potentials have no explicit long-range electrostatics. PET-MAD's energies favour large dipoles more than r²SCAN's do, so it probably exaggerates differences between layers. The slab's free faces can set its gap. The melt's height is fixed by an assumed volume for each oxide, which the added thickness mostly repeats.", "note": "This is one small glass. Its step scatters from glass to glass by 0.6 to 1.2 V, depending on the layer, so only the mean of many is a prediction. A state's shares are as the DFT code divides it among the atoms, and another division would give other shares.", "zero_of_the_shifts": "The blank only adds HfO₂ to HfO₂, which should shift nothing, yet its vacuum step lies 0.41 ± 0.05 V from that of the stack with no layer, for an unknown cause. So the zero of these shifts is unsure by about that much, and those from the blank were mostly more negative than the measured ones.", "threshold_shift_of_all_cells_V": {"mean": -1.134, "standard_error": 0.082, "cells": 111, "mean_from_the_stack_with_no_layer": -0.73}, "r2SCAN": {"vacuum_step_hafnia_less_silica_eV": -2.078, "slab_gap_eV": 1.311, "highest_filled_state_shares": {"O": 0.7, "Si": 0.03, "Hf": 0.0, "Ag": 0.27}, "lowest_empty_state_shares": {"O": 0.34, "Si": 0.01, "Hf": 0.04, "Ag": 0.62}, "threshold_shift_V": 0.101, "largest_force_left_eV_per_angstrom": 0.106, "dopants": {"Ag": {"effective_coordination_number": 2.41, "oxygen_bond_angstrom": 2.229, "share_of_its_oxygens_on_Si": 0.5, "share_of_its_oxygens_on_Hf": 0.65}}, "Si_O_Si_bridges": 43, "oxygens_on_one_Si": 10, "O_O_bonds": 0}, "structure_from_the_learned_potentials": {"cell_angstrom": [10.5, 10.5, 30.0], "elements": "O O Si O Si O O O O O Si Si O O O O O O O Si O O Si O O O O O Si O O O O Si O Si O Si O O Si O O O Si O O O Si O Si Si Si Si Si O O O O O O O O O Si Si Si Si O Si O Si Hf O O O Hf Hf O O O O O O Hf Hf O O O O O O O O O O O O O O O Hf Hf O O Hf Hf O O Hf Hf O O O Hf O O Hf Hf Hf O Hf O O O O O Hf O O Hf Hf O Hf O O O O Hf Hf O O Hf Hf Ag Ag O Ag Ag Ag O O Ag O Ag O Ag Ag O Ag Ag Ag", "tags": "000100110111100000111011001101010000010101100100101111111100111110000000112212212121222121111221222222112111122221221122112121122211211112121112111111111111111111", "positions_angstrom": [[3.497, 2.172, 6.464], [4.709, 10.22, 8.791], [0.591, 2.062, 8.826], [7.409, 2.523, 9.444], [2.102, 1.363, 6.474], [1.678, 7.81, 5.366], [0.778, 1.957, 10.412], [3.568, 1.601, 10.849], [9.574, 1.588, 8.482], [10.137, 9.564, 12.04], [7.012, 3.992, 9.851], [9.428, 5.093, 11.544], [5.819, 4.087, 10.926], [1.025, 2.388, 5.808], [9.637, 4.157, 6.557], [4.038, 8.484, 6.018], [7.383, 0.137, 8.433], [5.687, 0.768, 6.624], [4.411, 1.898, 13.519], [4.412, 4.86, 11.012], [10.03, 6.331, 10.691], [10.448, 8.305, 9.099], [4.809, 1.032, 9.872], [8.342, 4.529, 10.522], [1.365, 6.654, 7.746], [8.922, 6.267, 8.177], [8.277, 8.175, 10.195], [2.316, 7.617, 10.004], [2.509, 8.99, 6.124], [8.566, 0.328, 10.652], [2.26, 10.498, 5.599], [1.939, 2.303, 12.752], [4.19, 7.248, 8.394], [8.236, 1.189, 9.301], [9.948, 6.637, 5.831], [6.011, 10.142, 7.765], [7.526, 5.428, 6.137], [3.62, 6.685, 9.771], [5.747, 3.474, 6.538], [9.872, 8.121, 14.439], [4.978, 2.168, 7.078], [8.74, 5.36, 12.965], [0.162, 4.058, 11.803], [4.911, 2.234, 8.721], [9.001, 5.64, 6.685], [7.798, 8.794, 12.606], [5.216, 6.1, 6.499], [1.629, 1.094, 8.022], [0.58, 2.518, 11.898], [0.963, 3.523, 8.185], [8.426, 8.806, 14.158], [9.353, 7.182, 9.474], [7.758, 2.409, 17.498], [3.493, 2.394, 12.265], [8.666, 9.329, 11.293], [3.457, 5.035, 9.68], [3.679, 4.031, 12.181], [8.796, 10.447, 14.21], [6.573, 4.87, 8.591], [2.074, 9.091, 7.676], [10.023, 1.669, 12.788], [5.963, 0.732, 10.888], [7.268, 8.355, 15.172], [2.421, 5.245, 18.298], [10.178, 0.12, 13.306], [6.244, 4.941, 6.984], [4.938, 7.596, 7.026], [1.471, 7.997, 8.672], [6.199, 8.6, 7.298], [1.042, 6.544, 6.147], [1.518, 5.007, 5.864], [0.704, 3.779, 6.583], [2.879, 1.464, 20.312], [4.554, 0.499, 20.946], [6.269, 6.646, 22.819], [9.769, 4.123, 22.629], [2.758, 4.648, 20.144], [8.018, 5.53, 23.111], [8.014, 9.41, 24.565], [7.897, 5.193, 20.942], [6.269, 4.121, 22.627], [2.094, 9.08, 16.551], [2.768, 6.645, 22.82], [4.323, 3.08, 19.902], [4.518, 5.531, 23.111], [1.017, 0.283, 23.097], [8.022, 6.971, 24.631], [9.028, 5.438, 16.587], [9.768, 1.402, 22.811], [6.746, 1.341, 18.13], [7.966, 10.446, 20.918], [6.048, 5.534, 18.697], [4.468, 5.488, 20.987], [4.516, 9.41, 24.569], [4.518, 6.97, 24.634], [10.306, 4.114, 18.834], [6.265, 9.374, 22.615], [4.516, 4.157, 24.58], [9.768, 6.648, 22.809], [4.516, 1.715, 24.626], [9.768, 9.377, 22.613], [6.269, 8.12, 24.201], [6.37, 0.742, 20.042], [5.683, 5.531, 15.669], [2.768, 9.371, 22.615], [9.086, 3.661, 20.358], [9.9, 10.305, 20.416], [7.757, 3.728, 18.532], [10.407, 10.341, 18.465], [1.017, 5.531, 23.11], [9.768, 8.118, 24.196], [1.019, 4.157, 24.582], [1.018, 1.714, 24.628], [7.214, 2.594, 20.615], [2.768, 8.12, 24.202], [2.767, 1.398, 22.81], [0.295, 8.448, 20.285], [0.424, 2.108, 18.246], [9.768, 2.864, 24.209], [6.268, 2.863, 24.207], [3.173, 8.297, 13.985], [1.452, 8.254, 14.874], [8.017, 4.156, 24.583], [1.286, 0.284, 21.025], [2.766, 4.121, 22.626], [2.814, 8.298, 19.415], [7.076, 3.195, 16.216], [4.516, 0.282, 23.095], [1.013, 6.97, 24.631], [6.268, 1.398, 22.813], [7.145, 5.134, 17.008], [1.984, 7.913, 21.073], [8.018, 1.715, 24.63], [1.147, 8.768, 18.275], [1.405, 5.954, 20.971], [1.642, 3.004, 20.234], [0.234, 7.17, 17.877], [1.016, 9.409, 24.568], [0.487, 5.332, 17.194], [8.018, 0.284, 23.096], [5.85, 9.606, 18.916], [9.755, 1.806, 19.965], [6.085, 4.311, 20.349], [2.768, 2.864, 24.205], [6.614, 0.726, 12.941], [5.76, 7.542, 19.16], [4.554, 6.514, 11.137], [5.184, 7.93, 14.635], [3.481, 2.844, 17.21], [4.92, 3.718, 14.697], [1.005, 10.328, 14.181], [1.182, 3.278, 16.728], [3.912, 5.578, 16.821], [2.345, 1.086, 18.451], [4.091, 9.568, 17.485], [1.43, 6.302, 15.575], [10.415, 5.631, 14.252], [7.973, 3.835, 14.277], [9.236, 1.917, 17.159], [1.437, 1.733, 15.252], [6.818, 9.175, 17.053], [3.858, 10.318, 13.847]]}, "structure_after_r2SCAN": {"cell_angstrom": [10.5, 10.5, 30.0], "elements": "O O Si O Si O O O O O Si Si O O O O O O O Si O O Si O O O O O Si O O O O Si O Si O Si O O Si O O O Si O O O Si O Si Si Si Si Si O O O O O O O O O Si Si Si Si O Si O Si Hf O O O Hf Hf O O O O O O Hf Hf O O O O O O O O O O O O O O O Hf Hf O O Hf Hf O O Hf Hf O O O Hf O O Hf Hf Hf O Hf O O O O O Hf O O Hf Hf O Hf O O O O Hf Hf O O Hf Hf Ag Ag O Ag Ag Ag O O Ag O Ag O Ag Ag O Ag Ag Ag", "tags": "000100110111100000111011001101010000010101100100101111111100111110000000112212212121222121111221222222112111122221221122112121122211211112121112111111111111111111", "positions_angstrom": [[3.497, 2.172, 6.464], [4.709, 10.22, 8.791], [0.591, 2.062, 8.826], [7.343, 2.483, 9.42], [2.102, 1.363, 6.474], [1.678, 7.81, 5.366], [0.756, 2.006, 10.414], [3.515, 1.589, 10.811], [9.574, 1.588, 8.482], [10.031, 9.598, 12.05], [7.06, 3.978, 9.823], [9.405, 5.083, 11.487], [5.923, 4.156, 10.956], [1.025, 2.388, 5.808], [9.637, 4.157, 6.557], [4.038, 8.484, 6.018], [7.383, 0.137, 8.433], [5.687, 0.768, 6.624], [4.362, 1.865, 13.483], [4.473, 4.864, 11.001], [9.962, 6.383, 10.71], [10.448, 8.305, 9.099], [4.783, 1.03, 9.862], [8.491, 4.394, 10.376], [1.365, 6.654, 7.746], [8.922, 6.267, 8.177], [8.237, 8.213, 10.14], [2.313, 7.591, 10.002], [2.509, 8.99, 6.124], [8.507, 0.36, 10.669], [2.26, 10.498, 5.599], [1.907, 2.334, 12.74], [4.19, 7.248, 8.394], [8.236, 1.189, 9.301], [9.948, 6.637, 5.831], [6.011, 10.142, 7.765], [7.526, 5.428, 6.137], [3.63, 6.677, 9.77], [5.747, 3.474, 6.538], [9.643, 8.251, 14.429], [4.978, 2.168, 7.078], [8.541, 5.312, 12.817], [0.19, 4.142, 11.836], [4.911, 2.234, 8.721], [9.001, 5.64, 6.685], [7.659, 8.827, 12.541], [5.216, 6.1, 6.499], [1.629, 1.094, 8.022], [0.555, 2.586, 11.888], [0.963, 3.523, 8.185], [8.211, 8.932, 14.104], [9.327, 7.21, 9.457], [7.443, 2.584, 17.35], [3.458, 2.377, 12.227], [8.573, 9.344, 11.27], [3.527, 5.02, 9.659], [3.721, 4.002, 12.137], [8.585, 10.583, 14.097], [6.573, 4.87, 8.591], [2.074, 9.091, 7.676], [9.938, 1.763, 12.725], [5.895, 0.74, 10.932], [7.038, 8.538, 15.118], [2.041, 5.5, 18.216], [10.017, 0.218, 13.256], [6.244, 4.941, 6.984], [4.938, 7.596, 7.026], [1.471, 7.997, 8.672], [6.199, 8.6, 7.298], [1.042, 6.544, 6.147], [1.518, 5.007, 5.864], [0.704, 3.779, 6.583], [2.466, 1.696, 20.24], [4.144, 0.749, 20.852], [5.829, 6.894, 22.723], [9.329, 4.371, 22.534], [2.317, 4.877, 20.042], [7.578, 5.779, 23.016], [7.574, 9.658, 24.469], [7.452, 5.42, 20.834], [5.829, 4.37, 22.532], [1.792, 9.247, 16.504], [2.328, 6.894, 22.725], [3.87, 3.337, 19.809], [4.078, 5.78, 23.015], [0.577, 0.532, 23.001], [7.582, 7.219, 24.536], [8.666, 5.642, 16.476], [9.328, 1.651, 22.715], [6.454, 1.502, 17.998], [7.533, 10.693, 20.813], [5.68, 5.727, 18.572], [4.015, 5.749, 20.894], [4.076, 9.659, 24.473], [4.078, 7.218, 24.539], [9.923, 4.371, 18.74], [5.825, 9.622, 22.52], [4.076, 4.405, 24.485], [9.328, 6.897, 22.714], [4.076, 1.963, 24.53], [9.328, 9.625, 22.518], [5.829, 8.369, 24.106], [5.955, 0.963, 19.911], [5.324, 5.653, 15.547], [2.328, 9.62, 22.519], [8.637, 3.906, 20.193], [9.472, 10.546, 20.304], [7.433, 3.91, 18.363], [10.029, 10.578, 18.378], [0.577, 5.779, 23.014], [9.328, 8.367, 24.101], [0.579, 4.406, 24.486], [0.578, 1.963, 24.532], [6.718, 2.843, 20.45], [2.328, 8.368, 24.106], [2.327, 1.646, 22.714], [-0.093, 8.702, 20.199], [0.068, 2.337, 18.177], [9.328, 3.113, 24.114], [5.828, 3.112, 24.112], [2.933, 8.371, 13.921], [1.225, 8.397, 14.816], [7.577, 4.405, 24.488], [0.836, 0.565, 20.935], [2.326, 4.37, 22.53], [2.423, 8.506, 19.346], [6.759, 3.36, 16.065], [4.076, 0.53, 23.0], [0.573, 7.218, 24.536], [5.828, 1.646, 22.718], [6.793, 5.304, 16.891], [1.576, 8.136, 20.984], [7.578, 1.963, 24.534], [0.775, 8.998, 18.191], [0.972, 6.186, 20.878], [1.21, 3.22, 20.1], [-0.151, 7.408, 17.785], [0.576, 9.658, 24.472], [0.126, 5.564, 17.119], [7.578, 0.533, 23.0], [5.401, 9.845, 18.776], [9.302, 2.048, 19.854], [5.62, 4.573, 20.275], [2.328, 3.112, 24.11], [6.677, 1.024, 12.91], [5.331, 7.76, 18.873], [4.556, 6.518, 11.146], [4.948, 7.924, 14.613], [3.206, 2.923, 17.081], [4.618, 3.731, 14.695], [0.793, 10.473, 14.206], [0.858, 3.487, 16.684], [3.498, 5.673, 16.649], [1.966, 1.271, 18.388], [3.726, 9.932, 17.319], [1.138, 6.449, 15.521], [10.059, 5.78, 14.228], [7.654, 3.875, 14.12], [8.93, 2.125, 17.018], [1.158, 1.919, 15.233], [6.432, 9.46, 16.892], [3.786, 10.314, 13.789]]}, "run_times": ["melt and quench of 2 cells with the learned potential PET-MAD, 64 runs (162 atoms): 2,714 to 6,648 s each on 4 vCPUs (AMD EPYC, Intel Xeon).", "r²SCAN relaxation, 126 runs (162 atoms): 126 to 1,139 s each on 16 vCPUs (AMD EPYC, Intel Xeon).", "HSE06 single point, 3 runs (162 atoms): 479 to 527 s each on 16 vCPUs (AMD EPYC)."]}